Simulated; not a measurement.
{"formula": "C15H11IO2S", "space_group": "P-1", "property": "orbital make-up of the electronic states", "method": {"name": "r²SCAN+rVV10, with Löwdin's projections of the states", "program": "our DFT code", "known_error": "In our tests on 61 crystals, our DFT code and VASP agreed within 0.05 eV on a centre and 1 point on a share nine times in ten, but another choice of orbitals often changes a share by 10 to 60% of itself, and typically moves a centre by 0.1 eV, or by 0.3 for an early metal's d and 0.7 for a metal's p."}, "notes": ["Our DFT code projects the states on free atoms' orbitals, made orthogonal by Löwdin's method, and our own script averages over energy, so counts and shares are approximate.", "A shell's centre is the mean energy of the middle 80% of its filled states, over all its element's atoms, and its marks are the means around their 10% and 90% points. Its count includes its share of the bonds, so a formally empty shell has one too.", "Energies are from the valence-band top, and states are counted down to −12 eV. A shell may have gaps between its marks, so its centre is a mean and needn't be a level. Weight in a distant band can pull a mark far out, and the centre too.", "The shares of the highest filled and the lowest empty state are means over any states that are degenerate with them. Those within 0.3 eV can differ, since a flatter band nearby can outweigh that state.", "The rest of the states lies in shells that aren't named, such as most elements' outer s, or in no orbital, as between the atoms.", "These states are calculated without spin–orbit coupling, which would split I 5p.", "The remaining notes are on the crystal's structure and ground state.", "In a crystal of molecules, the gap in r²SCAN+rVV10 was typically 35 to 45% narrower than by G₀W₀ in our tests."], "caution": "Some of these results are doubtful; see the notes after them.", "values": {"filled_shells": {"C 2p": {"electrons_per_atom": 2.8, "centre_eV": -4.98, "lower_mark_eV": -9.6, "upper_mark_eV": -1.1}, "H 1s": {"electrons_per_atom": 0.7, "centre_eV": -5.97, "lower_mark_eV": -10.2, "upper_mark_eV": -3.3}, "O 2p": {"electrons_per_atom": 4.5, "centre_eV": -4.23, "lower_mark_eV": -8.3, "upper_mark_eV": -0.9}, "S 3p": {"electrons_per_atom": 2.8, "centre_eV": -5.23, "lower_mark_eV": -9.0, "upper_mark_eV": -1.1}, "I 5p": {"electrons_per_atom": 4.9, "centre_eV": -1.59, "lower_mark_eV": -4.2, "upper_mark_eV": -0.4}}, "shares_within_0.3_eV_of_the_valence_band_top_percent": {"C 2p": 76, "I 5p": 12, "O 2p": 6, "S 3p": 3, "the rest": 2}, "shares_within_0.3_eV_of_the_conduction_band_bottom_percent": {"C 2p": 88, "O 2p": 5, "S 3p": 1, "H 1s": 1, "the rest": 5}, "shares_of_the_highest_filled_state_percent": {"C 2p": 79, "I 5p": 11, "O 2p": 5, "S 3p": 3, "the rest": 2}, "shares_of_the_lowest_empty_state_percent": {"C 2p": 88, "O 2p": 5, "S 3p": 2, "H 1s": 1, "the rest": 5}}, "structure": {"cell": {"a": 7.71, "b": 8.233, "c": 11.096, "alpha": 93.54, "beta": 92.92, "gamma": 110.6}, "sites": [["C", "2i", 0.02, 0.2062, 0.376], ["C", "2i", 0.0078, 0.7743, 0.8392], ["C", "2i", 0.0019, 0.6949, 0.1888], ["C", "2i", 0.0808, 0.294, 0.2743], ["C", "2i", 0.1304, 0.9507, 0.6362], ["C", "2i", 0.1604, 0.931, 0.8522], ["C", "2i", 0.2209, 0.0192, 0.7491], ["C", "2i", 0.2527, 0.0038, 0.9702], ["C", "2i", 0.2673, 0.935, 0.0785], ["C", "2i", 0.3726, 0.0783, 0.1646], ["C", "2i", 0.4255, 0.5892, 0.7283], ["C", "2i", 0.4173, 0.226, 0.0994], ["C", "2i", 0.4295, 0.0977, 0.2878], ["C", "2i", 0.471, 0.7349, 0.6613], ["C", "2i", 0.482, 0.6072, 0.8509], ["H", "2i", 0.0457, 0.2922, 0.0818], ["H", "2i", 0.049, 0.4374, 0.7834], ["H", "2i", 0.047, 0.7906, 0.2672], ["H", "2i", 0.0904, 0.2607, 0.4644], ["H", "2i", 0.1046, 0.282, 0.8686], ["H", "2i", 0.1998, 0.4142, 0.282], ["H", "2i", 0.1802, 0.0187, 0.557], ["H", "2i", 0.3417, 0.1385, 0.7585], ["H", "2i", 0.35, 0.4608, 0.6841], ["H", "2i", 0.3977, -0.013, 0.3413], ["H", "2i", 0.4527, 0.4942, 0.9022], ["O", "2i", 0.3424, 0.6935, 0.1927], ["O", "2i", 0.3431, 0.1813, 0.9824], ["S", "2i", 0.1992, 0.7118, 0.1034], ["I", "2i", 0.3927, 0.6989, 0.4746]], "relaxed_in": "r²SCAN+rVV10", "starting_structure": "a measured one from the Crystallography Open Database"}, "ground_state": {"method": "r²SCAN+rVV10", "program": "our DFT code", "energy_above_hull_meV_per_atom": 240, "magnetic_order": "none"}, "notes_on_the_results": {"notes": ["What a shell has below the lowest energy that is counted, as in the 2s bands of N, O and F, is left out, so its count can be short. That limit may run through a band here, so the marks and centres of H 1s may depend on it."]}, "run_times": {"this_property": ["Our DFT code, r²SCAN+rVV10 single point with density of states (60 atoms, 48 k-points, 320-point k-mesh for the density of states): 11 min on 16 vCPUs (Intel Xeon)."]}}